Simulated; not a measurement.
{"material": "amorphous SiO₂/largely crystalline HfO₂ with an oxide layer of 75% Ge and 25% Al", "family": "dipole layers between amorphous silica and largely crystalline hafnia", "design": {"dopant": "Ge", "codopant": "Al", "share": 25}, "added_cations_1e14_per_cm2": {"Al": 1.81, "Ge": 5.44}, "method": "Learned potentials made this structure. NEP89 quenched the two films, and PET-MAD relaxed them, and then, with every mass set to 25 u, melted the middle of the stack at 5000 K, held it at 3200 K for 4.5 ps, cooled it to 1400 K in 9 ps and then to 100 K, and relaxed it. r²SCAN at 500 eV (PAW, Γ point, dipole correction) then relaxed it for up to 12 steps, towards 0.12 eV/Å. Atoms tagged 0 stayed where the potentials put them, and those tagged 2 moved as one body. The undoped stacks' and crystalline oxides' values were calculated beforehand in the DFT code, with the same PAW files. A threshold shift is the vacuum step of a blank, which is the same stack with a layer of HfO₂, less this stack's.", "check_against_measurements": "This method missed its check: for six elements, differences between mean shifts were 0.32 V off, where 0.25 was allowed and predicting no change gives 0.44. That supports a large change's direction, and not its size. The other quantities are unchecked. Measured with Al alone, in other stacks: +40 mV for each 10¹⁴/cm² (Suarez-Segovia et al., IEEE Electron Device Letters), and +0.12 V for 0.56 nm of its oxide (Zheng et al., IEEE Transactions on Electron Devices, 2022). No measured shift was compared for Ge.", "limits": "There is no silicon channel, gate metal or fixed charge, and the layer was put at the interface by hand. The potentials have no explicit long-range electrostatics. PET-MAD's energies favour large dipoles more than r²SCAN's do, so it probably exaggerates differences between layers. The slab's free faces can set its gap. The melt's height is fixed by an assumed volume for each oxide, which the added thickness mostly repeats.", "note": "This is one small glass. Its step scatters from glass to glass by 0.6 to 1.2 V, depending on the layer, so only the mean of many is a prediction. A state's shares are as the DFT code divides it among the atoms, and another division would give other shares.", "zero_of_the_shifts": "The blank only adds HfO₂ to HfO₂, which should shift nothing, yet its vacuum step lies 0.26 ± 0.05 V from that of the stack with no layer, for an unknown cause. So the zero of these shifts is unsure by about that much, and those from the blank were mostly more negative than the measured ones.", "threshold_shift_of_all_cells_V": {"mean": 0.017, "standard_error": 0.077, "cells": 126, "mean_from_the_stack_with_no_layer": 0.277}, "r2SCAN": {"vacuum_step_hafnia_less_silica_eV": -0.441, "slab_gap_eV": 3.271, "highest_filled_state_shares": {"O": 0.96, "Si": 0.0, "Hf": 0.04, "Ge": 0.0, "Al": 0.0}, "lowest_empty_state_shares": {"O": 0.6, "Si": 0.07, "Hf": 0.03, "Ge": 0.3, "Al": 0.01}, "threshold_shift_V": -1.204, "largest_force_left_eV_per_angstrom": 0.07, "dopants": {"Al": {"effective_coordination_number": 3.92, "oxygen_bond_angstrom": 1.76, "share_of_its_oxygens_on_Si": 0.5, "share_of_its_oxygens_on_Hf": 0.5}, "Ge": {"effective_coordination_number": 3.98, "oxygen_bond_angstrom": 1.77, "share_of_its_oxygens_on_Si": 0.5, "share_of_its_oxygens_on_Hf": 0.25}}, "Si_O_Si_bridges": 41, "oxygens_on_one_Si": 14, "O_O_bonds": 0}, "structure_from_the_learned_potentials": {"cell_angstrom": [10.5, 10.5, 29.0], "elements": "O O O O O O Si Si Si O O O Si O Si Si Si Si O O O O O Si O O O Si O O Si O O O Si O O O Si O O Si O O O O O Si Si O Si O O O O O Si O O Si O Si O Si Si Si O O Si O O O O Hf Hf O Hf Hf O O Hf O O O Hf O O O O O O O Hf O Hf O O O O O Hf Hf O O O Hf Hf Hf O Hf O Hf O O O Hf O Hf O O O O O Hf O O O O O Hf O O Hf O Hf O O O Hf O O Hf Hf O O O O Ge O Ge O O O Ge Ge O O Al O Al O O Ge Ge O O O", "tags": "11001100000011010001100001110101101101101100000100001011100001010101011112222112122221212122212121222122211211112112121221211112221211111111221211111111111111111111111", "positions_angstrom": [[0.75, 6.654, 11.411], [1.124, 4.129, 10.496], [2.245, 6.961, 5.987], [9.739, 0.756, 5.2], [0.166, 1.773, 10.822], [7.057, 9.76, 10.213], [4.377, 3.445, 6.768], [8.325, 4.834, 6.549], [2.793, 5.748, 6.915], [3.972, 4.904, 6.136], [1.731, 2.239, 8.839], [9.006, 8.667, 5.528], [1.715, 1.098, 15.342], [4.855, 1.175, 12.955], [6.05, 4.673, 8.777], [7.488, 9.036, 11.606], [5.438, 9.182, 6.605], [8.047, 7.608, 6.325], [8.058, 1.578, 6.971], [2.813, 2.068, 11.259], [4.108, 7.833, 10.686], [2.16, 9.079, 7.738], [0.265, 2.458, 6.777], [9.608, 6.411, 8.56], [4.755, 3.789, 8.329], [7.11, 4.069, 9.819], [4.516, 9.2, 13.069], [9.421, 1.854, 11.894], [3.973, 8.956, 5.929], [8.948, 5.988, 12.674], [6.451, 1.424, 6.849], [6.998, 9.944, 12.864], [3.137, 5.586, 10.878], [10.213, 9.863, 7.408], [9.642, 6.71, 11.464], [1.508, 4.692, 12.982], [1.187, 9.284, 5.33], [5.469, 5.984, 9.514], [4.375, 1.621, 11.453], [9.506, 5.06, 7.661], [9.159, 6.121, 10.059], [1.662, 5.272, 11.524], [5.422, 9.258, 8.248], [1.712, 4.614, 7.387], [3.032, 2.526, 6.655], [6.487, 8.022, 6.198], [5.645, 2.652, 6.137], [3.951, 6.474, 9.754], [9.346, 2.083, 6.111], [3.34, 6.514, 8.228], [2.411, 8.58, 6.202], [6.914, 4.845, 7.396], [6.812, 7.553, 11.819], [8.411, 7.38, 7.934], [0.606, 9.513, 9.886], [9.261, 0.217, 12.014], [1.514, 2.56, 10.389], [0.404, 7.352, 8.331], [8.251, 6.157, 5.612], [1.647, 2.975, 7.409], [6.047, 0.08, 6.045], [5.555, 10.336, 13.541], [5.942, 1.275, 8.382], [6.813, 3.498, 11.301], [10.173, 9.781, 5.786], [5.792, 10.42, 9.331], [8.738, 3.546, 5.627], [4.693, 0.38, 10.432], [0.667, 8.96, 8.351], [5.322, 2.884, 11.16], [9.877, 2.67, 13.152], [0.27, 0.336, 15.141], [6.378, 8.784, 17.146], [2.063, 4.458, 22.267], [9.06, 4.452, 22.273], [0.311, 0.316, 21.976], [0.316, 7.041, 23.369], [7.094, 8.876, 19.328], [5.459, 9.515, 20.16], [7.314, 5.567, 21.988], [7.422, 1.795, 19.887], [7.314, 0.318, 21.982], [5.566, 5.898, 23.8], [0.296, 3.038, 21.784], [3.812, 1.788, 23.368], [0.495, 9.8, 17.907], [2.061, 0.648, 23.786], [8.946, 9.283, 20.077], [5.56, 3.086, 23.753], [2.192, 4.445, 20.161], [2.071, 8.341, 23.732], [3.83, 8.29, 21.78], [0.308, 1.79, 23.368], [1.726, 1.723, 16.846], [3.821, 7.043, 23.368], [7.574, 2.141, 15.728], [9.067, 8.338, 23.746], [7.542, 3.106, 18.456], [2.067, 5.901, 23.792], [2.055, 3.088, 23.734], [5.567, 9.703, 22.264], [8.94, 3.265, 16.663], [9.063, 0.643, 23.793], [3.816, 0.318, 21.974], [5.571, 8.34, 23.743], [7.368, 5.012, 19.178], [3.869, 3.296, 19.585], [5.566, 4.452, 22.276], [2.092, 9.569, 20.135], [3.782, 0.142, 19.485], [10.455, 3.338, 18.222], [0.318, 8.692, 19.676], [5.558, 0.643, 23.791], [9.044, 4.742, 20.138], [2.402, 1.685, 19.453], [7.31, 1.789, 23.375], [2.763, 10.359, 14.952], [9.062, 9.702, 22.266], [1.965, 2.431, 14.465], [9.069, 5.896, 23.797], [3.82, 3.039, 21.787], [9.376, 1.258, 17.182], [3.818, 5.565, 21.983], [2.176, 3.936, 16.485], [5.175, 1.682, 19.748], [5.615, 4.444, 20.067], [5.613, 6.091, 16.344], [9.054, 3.086, 23.751], [7.308, 3.036, 21.79], [2.065, 9.707, 22.26], [7.207, 0.287, 18.492], [0.313, 5.564, 21.982], [7.335, 6.969, 16.521], [1.469, 5.334, 17.585], [0.52, 5.021, 19.257], [9.348, 1.43, 19.91], [7.228, 6.983, 18.761], [4.0, 10.139, 17.659], [7.636, 0.35, 16.541], [8.195, 5.207, 17.18], [0.31, 8.289, 21.783], [7.319, 7.043, 23.375], [0.418, 1.451, 18.615], [7.32, 8.287, 21.785], [7.946, 2.35, 11.467], [1.299, 9.612, 12.714], [0.058, 6.938, 19.106], [0.081, 9.678, 11.526], [2.647, 7.423, 13.299], [2.105, 8.858, 14.198], [3.689, 3.591, 17.694], [6.75, 4.608, 12.476], [0.026, 3.866, 15.537], [10.497, 9.464, 16.218], [7.173, 6.224, 13.01], [3.184, 5.12, 15.256], [5.091, 6.453, 13.469], [4.803, 9.325, 16.375], [8.788, 9.082, 16.292], [0.652, 3.512, 13.918], [5.784, 10.34, 15.17], [7.502, 6.886, 14.581], [4.327, 6.377, 15.197], [4.177, 7.626, 12.437], [3.873, 8.048, 15.563], [0.916, 8.231, 15.359], [9.179, 8.378, 11.528]]}, "structure_after_r2SCAN": {"cell_angstrom": [10.5, 10.5, 29.0], "elements": "O O O O O O Si Si Si O O O Si O Si Si Si Si O O O O O Si O O O Si O O Si O O O Si O O O Si O O Si O O O O O Si Si O Si O O O O O Si O O Si O Si O Si Si Si O O Si O O O O Hf Hf O Hf Hf O O Hf O O O Hf O O O O O O O Hf O Hf O O O O O Hf Hf O O O Hf Hf Hf O Hf O Hf O O O Hf O Hf O O O O O Hf O O O O O Hf O O Hf O Hf O O O Hf O O Hf Hf O O O O Ge O Ge O O O Ge Ge O O Al O Al O O Ge Ge O O O", "tags": "11001100000011010001100001110101101101101100000100001011100001010101011112222112122221212122212121222122211211112112121221211112221211111111221211111111111111111111111", "positions_angstrom": [[0.709, 6.661, 11.374], [1.121, 4.165, 10.429], [2.245, 6.961, 5.987], [9.739, 0.756, 5.2], [0.06, 1.843, 10.741], [7.034, 9.803, 10.198], [4.377, 3.445, 6.768], [8.325, 4.834, 6.549], [2.793, 5.748, 6.915], [3.972, 4.904, 6.136], [1.731, 2.239, 8.839], [9.006, 8.667, 5.528], [1.628, 1.055, 15.215], [4.815, 1.201, 12.913], [6.05, 4.673, 8.777], [7.47, 9.065, 11.582], [5.438, 9.182, 6.605], [8.047, 7.608, 6.325], [8.058, 1.578, 6.971], [2.726, 2.055, 11.261], [4.087, 7.863, 10.611], [2.16, 9.079, 7.738], [0.265, 2.458, 6.777], [9.608, 6.411, 8.56], [4.755, 3.789, 8.329], [7.094, 4.043, 9.813], [4.466, 9.232, 12.967], [9.322, 1.836, 11.82], [3.973, 8.956, 5.929], [8.885, 5.97, 12.636], [6.451, 1.424, 6.849], [6.964, 9.958, 12.845], [3.12, 5.615, 10.878], [10.213, 9.863, 7.408], [9.603, 6.697, 11.45], [1.407, 4.676, 12.925], [1.187, 9.284, 5.33], [5.462, 5.975, 9.52], [4.3, 1.635, 11.422], [9.506, 5.06, 7.661], [9.128, 6.109, 10.042], [1.63, 5.29, 11.493], [5.422, 9.258, 8.248], [1.712, 4.614, 7.387], [3.032, 2.526, 6.655], [6.487, 8.022, 6.198], [5.645, 2.652, 6.137], [3.945, 6.477, 9.743], [9.346, 2.083, 6.111], [3.34, 6.514, 8.228], [2.411, 8.58, 6.202], [6.914, 4.845, 7.396], [6.782, 7.585, 11.747], [8.411, 7.38, 7.934], [0.598, 9.53, 9.868], [9.207, 0.193, 11.907], [1.453, 2.58, 10.373], [0.404, 7.352, 8.331], [8.251, 6.157, 5.612], [1.647, 2.975, 7.409], [6.047, 0.08, 6.045], [5.502, 10.349, 13.481], [5.942, 1.275, 8.382], [6.732, 3.48, 11.285], [10.173, 9.781, 5.786], [5.759, 10.431, 9.329], [8.738, 3.546, 5.627], [4.633, 0.399, 10.397], [0.667, 8.96, 8.351], [5.224, 2.915, 11.109], [9.777, 2.635, 13.086], [0.182, 0.296, 15.008], [6.294, 8.713, 17.04], [1.988, 4.407, 22.089], [8.985, 4.401, 22.095], [0.236, 0.265, 21.797], [0.241, 6.99, 23.19], [7.026, 8.816, 19.206], [5.381, 9.469, 19.994], [7.239, 5.516, 21.81], [7.32, 1.731, 19.747], [7.239, 0.267, 21.804], [5.49, 5.847, 23.621], [0.22, 2.987, 21.606], [3.737, 1.737, 23.19], [0.426, 9.754, 17.76], [1.986, 0.597, 23.607], [8.886, 9.218, 19.901], [5.485, 3.035, 23.575], [2.13, 4.415, 19.981], [1.996, 8.29, 23.553], [3.755, 8.239, 21.602], [0.232, 1.739, 23.189], [1.645, 1.691, 16.706], [3.746, 6.992, 23.19], [7.501, 2.095, 15.596], [8.992, 8.288, 23.567], [7.475, 3.053, 18.323], [1.992, 5.85, 23.613], [1.979, 3.037, 23.556], [5.491, 9.652, 22.086], [8.857, 3.206, 16.55], [8.988, 0.592, 23.615], [3.74, 0.267, 21.795], [5.496, 8.289, 23.565], [7.295, 4.963, 19.033], [3.795, 3.247, 19.414], [5.491, 4.401, 22.098], [2.005, 9.529, 19.961], [3.701, 0.084, 19.348], [10.376, 3.275, 18.107], [0.248, 8.621, 19.513], [5.482, 0.592, 23.613], [8.98, 4.718, 19.969], [2.337, 1.647, 19.296], [7.235, 1.738, 23.197], [2.696, 10.33, 14.861], [8.987, 9.651, 22.088], [1.879, 2.375, 14.318], [8.994, 5.845, 23.619], [3.745, 2.988, 21.609], [9.301, 1.194, 17.059], [3.743, 5.514, 21.805], [2.156, 3.869, 16.331], [5.093, 1.633, 19.582], [5.534, 4.397, 19.896], [5.564, 6.057, 16.219], [8.978, 3.035, 23.573], [7.233, 2.985, 21.612], [1.989, 9.656, 22.082], [7.132, 0.222, 18.358], [0.237, 5.513, 21.804], [7.291, 6.94, 16.419], [1.44, 5.257, 17.422], [0.457, 4.974, 19.084], [9.249, 1.365, 19.767], [7.188, 6.931, 18.625], [3.898, 10.075, 17.526], [7.573, 0.31, 16.418], [8.125, 5.154, 17.035], [0.235, 8.238, 21.604], [7.243, 6.992, 23.197], [0.34, 1.399, 18.51], [7.245, 8.236, 21.607], [7.817, 2.289, 11.456], [1.267, 9.592, 12.669], [-0.002, 6.891, 18.882], [0.046, 9.643, 11.502], [2.612, 7.412, 13.176], [2.085, 8.8, 14.148], [3.674, 3.526, 17.51], [6.69, 4.602, 12.442], [-0.043, 3.817, 15.446], [10.415, 9.423, 16.087], [7.099, 6.241, 12.932], [3.161, 5.058, 15.077], [5.059, 6.464, 13.358], [4.738, 9.269, 16.28], [8.709, 9.03, 16.149], [0.559, 3.474, 13.837], [5.698, 10.31, 15.102], [7.425, 6.941, 14.478], [4.28, 6.331, 15.083], [4.152, 7.653, 12.356], [3.796, 8.008, 15.432], [0.847, 8.184, 15.25], [9.151, 8.365, 11.498]]}, "run_times": ["melt and quench of 2 cells with the learned potential PET-MAD, 64 runs (167 atoms): 1,915 to 5,042 s each on 4 vCPUs (AMD EPYC, Intel Xeon).", "r²SCAN relaxation, 128 runs (167 atoms): 102 to 1,306 s each on 16 vCPUs (AMD EPYC, Intel Xeon).", "HSE06 single point, 4 runs (167 atoms): 376 to 426 s each on 16 vCPUs (AMD EPYC)."]}